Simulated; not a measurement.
{"formula": "Au3SnP7", "space_group": "P2_1/m", "property": "point defect", "of": {"defect": "Si on P's site", "site": ["P", "4f", 0.1653, 0.0788, 0.8337]}, "method": {"name": "HSE06 supercell at one k-point, with the atoms held where r²SCAN left them after a search in PBEsol, and corrected for its size", "program": "VASP 6.6.1, with our DFT code for the band gap and the permittivities, and pydefect 0.10.1 for the correction"}, "notes": ["Only the nearest neighbours are listed, so longer bonds may be left out.", "A shallow level's depth isn't the hybrid's own, since the model takes its mass and permittivity from the study in r²SCAN."], "caution": "Some of these results are doubtful; see the notes after them.", "values": {"host_band_gap_eV": 0.47, "stable_charges": [0, -1], "transition_levels": [{"charges": "0/-1", "above_valence_band_eV": 0.02, "below_conduction_band_eV": 0.46, "kind": "shallow acceptor"}]}, "structure": {"cell": {"a": 6.331, "b": 11.06, "c": 6.449, "beta": 108.72}, "sites": [["Au", "2e", 0.0715, 0.25, 0.3157], ["Au", "4f", 0.3146, 0.6, 0.6881], ["Sn", "2e", 0.69, 0.25, 0.9585], ["P", "2e", 0.2635, 0.25, 0.7146], ["P", "4f", 0.1653, 0.0788, 0.8337], ["P", "4f", 0.2004, 0.5882, 0.2908], ["P", "4f", 0.2812, 0.0917, 0.195]], "relaxed_in": "r²SCAN", "starting_structure": "a calculated one from the Materials Project"}, "ground_state": {"method": "r²SCAN", "program": "our DFT code", "energy_above_hull_meV_per_atom": 0, "magnetic_order": "none"}, "notes_on_the_results": {"notes": ["Charges from +1 to −1 were calculated, in a supercell of 66 atoms whose images lie 10.4 Å apart. There, at one mean-value k-point, away from Γ, VASP relaxed ten defect structures with PBEsol, and then, with r²SCAN, the best at each charge that the defect held. A relaxation stops, often at its first step in the second functional, once it is predicted to gain under 4 meV more in the first or 8 meV in the second, and that gain is counted. One that runs out of steps may have up to 50 meV left. The size correction (after Kumagai and Oba) uses a static permittivity of 16.7 to 19.2 by axis, from our DFT code's perturbation theory with r²SCAN. That functional gives this crystal a direct gap of only 0.41 eV, so the permittivity is a rough one, from a coarse k-mesh that avoids the points of high symmetry. Of three sites it is on the one that is lowest at a charge of −1, by 0.03 and 0.19 eV in PBEsol. Its other charges were started only there, and on another site its levels may differ. Of the four sites that P has, only three were calculated.", "VASP then ran HSE06 on three of the defect's structures and on the perfect cell, with the atoms held. Those are the states that were stable in r²SCAN or might become so, and the hybrid hasn't tested any other charge. The valence-band top is the perfect cell's highest level, moved by r²SCAN's step from its k-point to the true top, and the gap of 0.5 eV is HSE06's by our DFT code. These values leave out spin–orbit coupling, which widens the ground state's gap by 0.02 eV.", "As the Fermi level rises through the gap, the defect's charge goes from 0 to −1. (0/−1) is shallow: no deeper state of its hole was found, and a hydrogen-like model with a calculated band mass of 0.38 free-electron masses binds it by roughly 0.017 eV. No positive state was found to be stable in the gap (though the crossing (+1/−1) lies only 0.09 eV inside the valence band).", "Counting from the valence-band top, the study from r²SCAN's energies, in the same gap, has (0/−1) shallow, about 0.017 eV from the valence-band top by a hydrogen-like model.", "At a charge of −1, it has 3 P at 2.25 Å and 1 Au at 2.43 Å, where P had 3 P at 2.20 Å and 1 Au at 2.50 Å.", "The remaining notes are on the crystal's structure and ground state.", "In r²SCAN, a gap as narrow as this crystal's is often half the real one, or less."], "on_the_method": {"known_error": "Only two deep acceptors' levels were checked, which were 0.06 and 0.13 eV deeper than measured."}}, "run_times": {"this_property": ["Our DFT code, r²SCAN single point (22 atoms, 24 k-points): 18 s on 4 vCPUs (AMD EPYC).", "Our DFT code, HSE06 single point with band energies, 3 runs (22 atoms, 40 k-points): from 3.0 min (bands at 4 k-points) to 4.3 min (bands at 10 k-points) on 32 vCPUs (AMD EPYC), summing to 12 min.", "Our DFT code, r²SCAN single point with band energies (22 atoms, 48 k-points, bands at 4 k-points): 10 s on 16 vCPUs (AMD EPYC).", "Our DFT code, r²SCAN DFPT permittivity and Born charges with their ground state (22 atoms, 18 k-points): 3.5 min on 16 vCPUs (AMD EPYC).", "Our DFT code, r²SCAN DFPT Γ-point phonons with their ground state (22 atoms, 18 k-points): 26 min on 16 vCPUs (AMD EPYC).", "pydefect, finite-size charge corrections, 12 runs: 2 to 3 s each on 4 vCPUs, summing to 25 s.", "Its runs, timed or not, include those on the perfect crystal, and the semilocal search for the defect's structures."]}}